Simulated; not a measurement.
{"formula": "NaRhO2", "space_group": "R-3m", "property": "point defect", "of": {"defect": "interstitial H"}, "method": {"name": "DD-RSH-CAM supercell at one k-point, with the atoms held where r²SCAN left them after a search in PBEsol, and corrected for its size", "program": "VASP 6.6.1, with our DFT code for the band gap and the permittivities, and pydefect 0.10.1 for the correction"}, "notes": ["Charges from +1 to −1 were calculated, in a supercell of 80 atoms whose images lie 10.3 Å apart. There, at one mean-value k-point, away from Γ, VASP relaxed eleven defect structures with PBEsol, and then, with r²SCAN, the best at each charge that the defect held. A relaxation stops, often at its first step in the second functional, once it is predicted to gain under 4 meV more in the first or 8 meV in the second, and that gain is counted. One that runs out of steps may have up to 50 meV left. The size correction (after Kumagai and Oba) uses a static permittivity of 6.0 to 11.0 by axis.", "VASP then ran DD-RSH-CAM on three of the defect's structures and on the perfect cell, with the atoms held. Those are the states that were stable in r²SCAN or might become so, and the hybrid hasn't tested any other charge. The valence-band top is the perfect cell's highest level, moved by r²SCAN's step from its k-point to the true top, and the gap of 4.4 eV is DD-RSH-CAM's by our DFT code. DD-RSH-CAM's share of exact exchange falls from 100% at short range to 17% at long range, which is the inverse of the crystal's electronic permittivity, and is half way between at 0.3 Å. Where a band edge is made of d levels whose shell isn't full, DD-RSH-CAM's gap can be far too wide: by 1 to 3 eV in the monoxides from MnO to NiO (Liu et al., 2020, J. Phys.: Condens. Matter 32, 015502). In our tests it is 0.7 eV too wide in TiO₂, whose shell is empty, and in LiCoO₂, whose cobalt has no moment, it is 6.5 eV where HSE06 gives 4.2.", "Only its likeliest places were calculated, so a lower one may have been missed. Only the nearest neighbours are listed, so longer bonds may be left out.", "The remaining notes are on the crystal's structure and ground state.", "In our tests on compounds of Rh, Ir, Pd, Pt or Au with oxygen or a halogen, the gap in r²SCAN was typically 30 to 50% narrower than HSE06's, which may itself be too wide."], "values": {"host_band_gap_eV": 4.35, "stable_charges": [1, 0, -1], "transition_levels": [{"charges": "+1/0", "above_valence_band_eV": 2.51, "below_conduction_band_eV": 1.84}, {"charges": "0/-1", "above_valence_band_eV": 3.49, "below_conduction_band_eV": 0.86}]}, "structure": {"cell": {"a": 3.116, "c": 15.318}, "sites": [["Na", "3a", 0, 0, 0], ["Rh", "3b", 0, 0, 0.5], ["O", "6c", 0, 0, 0.2337]], "relaxed_in": "r²SCAN", "starting_structure": "a measured one from the Crystallography Open Database"}, "ground_state": {"method": "r²SCAN", "program": "our DFT code", "energy_above_hull_meV_per_atom": 0, "magnetic_order": "none"}, "notes_on_the_results": {"notes": ["As the Fermi level rises through the gap, the defect's charge goes from +1 to 0, then −1. (+1/0) lies 2.51 eV above the valence-band top and 1.84 eV below the conduction-band bottom. (0/−1) lies 3.49 eV above the valence-band top and 0.86 eV below the conduction-band bottom.", "Counting from the valence-band top, the study from r²SCAN's energies, in HSE06's gap of 3.2 eV, has (+1/0) at 1.78 eV; (0/−1) at 2.40 eV. That puts (+1/0) 1.44 eV and (0/−1) 0.82 eV below HSE06's conduction-band bottom.", "At a charge of +1, it has 1 O at 0.97 Å. At a charge of 0, with one unpaired electron and 70% of the atoms' spin on one Rh, it has 1 O at 1.02 Å. At a charge of −1, it has 1 O at 1.29 Å and 1 Rh at 1.52 Å."], "on_the_method": {"known_error": "This sort of defect wasn't checked systematically, but donors' levels deeper than 0.1 eV were 0.4 eV from measured ones on average, and anion vacancies' 0.2 eV."}}, "run_times": {"this_property": ["Our DFT code, r²SCAN DFPT permittivity and Born charges with their ground state (4 atoms, 432 k-points, further k-points of its own for the field's response): 11 s on 4 vCPUs (AMD EPYC).", "Our DFT code, RPA@r²SCAN dielectric matrix at one q-point with its ground state (4 atoms, 16 k-points, 385 empty bands, 150 eV screening cutoff): 3 s on 4 vCPUs (Intel Xeon).", "Our DFT code, DD-RSH-CAM single point (4 atoms, 256 k-points): 12 s on 16 vCPUs (Intel Xeon).", "Our DFT code, DD-RSH-CAM's screened stand-in single point with band energies (4 atoms, 256 k-points, bands at 3 k-points): 16 s on 16 vCPUs (Intel Xeon).", "Our DFT code, r²SCAN single point (4 atoms, 256 k-points): 4 s on 4 vCPUs (Intel Xeon).", "Our DFT code, HSE06 single point with band energies (4 atoms, 256 k-points, bands at 3 k-points): 19 s on 16 vCPUs (Intel Xeon).", "Our DFT code, r²SCAN single point with band energies (4 atoms, 500 k-points, bands at 4 k-points): 5 s on 4 vCPUs (Intel Xeon).", "Our DFT code, r²SCAN DFPT Γ-point phonons, permittivity and Born charges with their ground state (4 atoms, 432 k-points, further k-points of its own for the field's response): 22 s on 4 vCPUs (AMD EPYC).", "pydefect, finite-size charge corrections, 13 runs: 2 to 3 s each on 4 vCPUs (AMD EPYC), summing to 35 s.", "Its runs, timed or not, include those on the perfect crystal, and the semilocal search for the defect's structures."]}}